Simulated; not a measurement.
{"formula": "Sc3Co7Ga2", "space_group": "R-3m", "property": "Bader charges", "method": {"name": "r²SCAN, with Bader's analysis of the density", "program": "our DFT code", "known_error": "In our tests on over 100 crystals, our DFT code's and VASP's mean charges of an element differed by 0.01 e in the median, and by about 0.3 e at most, in perchlorates, where our DFT code's match a calculation with all the electrons."}, "notes": ["A Bader charge is not an oxidation state: in a salt it's usually smaller, and in an alloy it also counts how the atoms share the space.", "Our own script averages the atoms' charges, and gives any maximum of the density on a bond between two like atoms of a non-metal or metalloid to those atoms.", "Electrons between the atoms, as in an electride, count as an atom's unless the density has a maximum there.", "The remaining notes are on the crystal's structure and ground state.", "r²SCAN puts the magnetic metals Cr, Fe and Co too low in energy beside many of their compounds, so one that has been made can seem unstable, most of all where that element is among its competing phases.", "r²SCAN can give a metal moments that are too large, or that the real one lacks, and can choose the wrong order."], "values": {"mean_charges_e": {"Sc": 1.54, "Co": -0.6, "Ga": -0.21}, "mean_basin_volumes_Å3": {"Sc": 10.9, "Co": 14.8, "Ga": 14.5}}, "structure": {"cell": {"a": 4.98, "c": 23.127}, "sites": [["Sc", "3a", 0, 0, 0], ["Sc", "6c", 0, 0, 0.1406], ["Co", "3b", 0, 0, 0.5], ["Co", "18h", 0.1655, 0.8345, 0.2481], ["Ga", "6c", 0, 0, 0.333]], "relaxed_in": "r²SCAN", "starting_structure": "a calculated one from the Alexandria database"}, "ground_state": {"method": "r²SCAN", "program": "our DFT code", "energy_above_hull_meV_per_atom": 40, "magnetic_order": "antiferromagnetic"}, "run_times": {"this_property": ["Our DFT code, r²SCAN single point with Bader charges (24 atoms, 392 k-points, spin-polarised): 40 s on 16 vCPUs (AMD EPYC)."]}}